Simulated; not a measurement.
{"formula": "HoGa3", "space_group": "R-3m", "property": "plasma frequency and Fermi velocity", "method": {"name": "r²SCAN", "program": "Our DFT code and BoltzTraP2 26.3.1", "known_error": "In our tests on 28 metals, its plasma frequencies missed the measured ones by 13% in the median and were mostly too high, most of all in the magnets Fe and FeSn, at 1.7 and 2.6 times the measured."}, "notes": ["BoltzTraP2 interpolated the bands from 3266 irreducible k-points. The sums over the Fermi surface are at 300 K, without spin–orbit coupling. The plasma frequency is Drude's, unscreened. All electrons are taken to have one mean free path λ, which isn't calculated. Correlations that make electrons heavier are left out.", "The remaining notes are on the crystal's structure and ground state.", "Ho is calculated as trivalent, with its 4f electrons held in the core, so their moment and levels are left out. Its PAW file is pslibrary's, regenerated with an added f projector that was set by agreement with VASP."], "caution": "The crystal's structure or ground state is in some doubt; see the notes after the results.", "structure": {"cell": {"a": 6.088, "c": 34.95}, "sites": [["Ho", "3a", 0, 0, 0], ["Ho", "6c", 0, 0, 0.1292], ["Ho", "6c", 0, 0, 0.4005], ["Ga", "9e", 0.5, 0, 0], ["Ga", "18h", 0.1452, 0.8548, 0.7327], ["Ga", "18h", 0.1639, 0.8361, 0.1989]], "relaxed_in": "r²SCAN", "starting_structure": "a calculated one from the Materials Project"}, "values": {"plasma_frequency_eV": 4.15, "rms_fermi_velocity_1e5_m_per_s": 6.47, "resistivity_times_mean_free_path_1e-16_ohm_m2": 20.5, "lowest_plasma_frequency_eV": 3.84, "highest_plasma_frequency_eV": 4.72, "resistivity_times_mean_free_path_along_best_axis_1e-16_ohm_m2": 17.2, "resistivity_times_mean_free_path_along_worst_axis_1e-16_ohm_m2": 22.6}, "ground_state": {"method": "r²SCAN", "program": "our DFT code", "energy_above_hull_meV_per_atom": 12, "magnetic_order_without_4f_moments": "none"}, "notes_on_the_results": {"notes": ["The plasma frequency is 3.84 eV in the ab plane and 4.72 along c, with a root mean square of 4.15. On their own k-mesh, these sums have 0.30 states per eV and atom at the Fermi level.", "The resistivity times λ is 22.6 × 10⁻¹⁶ Ω m² in the ab plane and 17.2 along c, with a harmonic mean of 20.5.", "The remaining notes are on the crystal's structure and ground state.", "The crystal lies 12 meV per atom above another structure of this formula, one from the Materials Project in space group P6_3/mmc."]}, "run_times": {"this_property": ["Our DFT code, r²SCAN single point with band energies, 12 runs (20 atoms, 196 k-points): from 10 s (bands at 32 k-points) to 4.4 min (bands at 1,633 k-points) on 16 vCPUs, summing to 16 min.", "BoltzTraP2, band interpolation and Boltzmann transport, 5 runs (20 atoms): from 3 s (5 bands, 32 irreducible k-points) to 14 s (7 bands, 1,248 irreducible k-points) on 4 vCPUs (AMD EPYC), summing to 35 s.", "BoltzTraP2, band interpolation and Boltzmann transport (20 atoms, 7 bands, 3,266 irreducible k-points): 62 s on 32 vCPUs (AMD EPYC).", "Together these used 4.8 vCPU-hours."]}}